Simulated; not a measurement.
{"formula": "ZnFe2O4", "space_group": "Fd-3m", "property": "each d shell's own U and V, and the gap and moments with them", "method": {"name": "linear response for U and V in r²SCAN, starting from the crystal as relaxed in r²SCAN+U (U = 2.5 eV on Fe)", "program": "dft", "settings": {"element": "Fe"}, "run_in": "r²SCAN+U+V", "as_run": ["The DFT code calculated U and V by linear response in r²SCAN, from small finite shifts of the levels, in the ground state's magnetic order and with no atom moved, and repeated that until they were self-consistent."], "by_quantity": ["band gap, spin moment of Fe: r²SCAN with its own U and V"], "in_general": "U, the repulsion within a d shell, and V, that with the ligands' p shells, come from their occupations' response to shifted levels, self-consistently in r²SCAN, on the ground state's structure and magnetic order. A U belongs to its functional and orbitals, here the 2+ ions'. Gaps missed measured ones by 0.4 eV on average in chlorides, bromides and chalcogenides, and 1 in oxides. MnF₂'s is over 3 eV too narrow. The DFT code calculates the states, their responses and each U and V. Our own scripts take means, gaps and orbitals' shares from its outputs, and the middle of any V that it gives only as a range.", "caveats": ["U and V are calculated, but the orbitals on which they act were chosen here partly for giving gaps nearer to some measured ones, perhaps including this crystal's."]}, "notes": ["The DFT code calculated U and V by linear response in r²SCAN, from small finite shifts of the levels, in the ground state's magnetic order and with no atom moved, and repeated that until they were self-consistent."], "values": {"mean_U_by_linear_response_in_r²SCAN_in_eV": 5.04, "mean_V_to_the_ligands_by_linear_response_in_r²SCAN_in_eV": 0.87, "band_gap_by_r²SCAN+U+V_in_eV": 3.03, "band_gap_by_r²SCAN+U_with_its_own_U_and_no_V_in_eV": 2.85, "largest_moment_of_an_atom_by_r²SCAN+U+V_in_μB": 4.06}, "structure": {"origin_choice": 2, "cell": {"a": 8.449}, "sites": [["Zn", "8a", 0.125, 0.125, 0.125], ["Fe", "16d", 0.5, 0.5, 0.5], ["O", "32e", 0.26, 0.26, 0.26]], "relaxed_in": "r²SCAN+U (U = 2.5 eV on Fe)", "starting_structure": "a measured one from the Crystallography Open Database"}, "notes_on_the_results": {"notes": ["U: Fe 5.04 eV. V: Fe–O 0.82 to 0.88 eV at 2.03 Å.", "Raising the d levels of one Fe atom drives electrons out of its shell at 0.153 per eV with the potential held, and at 0.0888 once the other electrons have responded. U is roughly the difference of those two rates' reciprocals.", "Occupations of the natural d orbitals, out of 1: Fe, 5.68 electrons, majority 1.00 × 5 and minority 0.25 × 2, 0.06 × 3.", "Band gap: U and V give 3.03 eV, the same U alone gives 2.85 eV, and plain r²SCAN gives 0.93 eV.", "Moments within atomic spheres, with U and V, with the same U alone and with neither, in turn: Fe 4.06, 4.10 and 3.93 μB.", "Within 0.3 eV of the k-mesh's band edges, the valence band is 82% O p and 13% Fe d, and the conduction band 93% Fe d and 3% O p. Here d is counted on the 2+ ions' orbitals. So large a U sinks the filled d levels too far: the top came out mostly O p even in oxides whose real top is a 3d shell's, such as LiCoO₂, so this can't show whether the real top is d or p."]}, "run_times": {"this_calculation": ["r²SCAN+U+V self-consistent Hubbard parameters by finite-difference linear response in the cell and a supercell, with ground states and bands (224 atoms, 1 k-point, spin-polarised): 46 min on 60 vCPUs (AMD EPYC)."]}}